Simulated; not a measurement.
{"formula": "CoAl6Ge2", "space_group": "P-62m", "property": "phonon-limited electrical resistivity", "method": {"name": "Harmonic phonons and their coupling to the electrons by linear response in r²SCAN, without spin–orbit coupling, and then the Boltzmann equation, whose result our own script scales to the converged plasma energy", "program": "dft", "known_error": "In our tests it gave 0.35 to 1.6 times the measured resistivities of 37 compounds, and typically 0.85 times."}, "notes": ["The mesh of phonons stands for a supercell 11 Å wide. The electrons' smearing of 0.4 eV, with which the phonons were calculated, can hide a weak charge-density wave. For the sums over the Fermi surface, the phonons and their coupling were interpolated onto a much denser mesh.", "The resistivity that is given without an axis is the inverse of the conductivity's mean over directions, the mean free path is a mean too, and the plasma energy a root mean square.", "In our tests on 20 superconductors, λ in r²SCAN was typically 1.5 times the value inferred from experiment.", "The remaining notes are on the crystal's structure and ground state.", "r²SCAN puts the magnetic metals Cr, Fe and Co too low in energy beside many of their compounds, so one that has been made can seem unstable, most of all where that element is among its competing phases."], "caution": "Some of these results are doubtful; see the notes after them.", "values": {"resistivity_300K_microohm_cm": 14, "resistivity_by_axis_300K_microohm_cm": {"a": 24, "c": 7.9}, "resistivity_rise_300K_percent_per_K": 0.37, "resistivity_77K_microohm_cm": 2.2, "resistivity_of_8nm_wire_along_best_of_three_axes_300K_microohm_cm": 18, "current_weighted_mean_free_path_300K_nm": 14, "drude_lifetime_300K_fs": 14, "electronic_thermal_conductivity_by_wiedemann_franz_300K_W_per_m_K": 51, "plasma_energy_eV": 5.0, "plasma_energy_by_axis_eV": {"a": 3.8, "c": 6.7}, "root_mean_square_fermi_speed_1e6_m_per_s": 0.93, "states_of_both_spins_at_fermi_level_per_eV_per_atom": 0.17, "electron_phonon_coupling_lambda": 0.33, "transport_electron_phonon_coupling": 0.33, "phonon_energy_below_which_half_of_the_transport_coupling_lies_meV": 16, "phonon_energy_below_which_half_of_the_resistivity_at_77K_lies_meV": 13}, "structure": {"cell": {"a": 6.615, "c": 3.74}, "sites": [["Co", "1a", 0, 0, 0], ["Al", "3f", 0.3665, 0, 0], ["Al", "3g", 0.7607, 0, 0.5], ["Ge", "2d", "1/3", "2/3", 0.5]], "relaxed_in": "r²SCAN", "starting_structure": "a calculated one from the Alexandria database"}, "ground_state": {"method": "r²SCAN", "program": "dft", "energy_above_hull_meV_per_atom": 65, "magnetic_order": "none"}, "notes_on_the_results": {"notes": ["In μΩ cm, the resistivity is 1207 times the transport coupling, λ_tr, over the square of the plasma energy in eV, times 0.94 for how fully 300 K excites the phonons, and times 0.93 for the rest: the current favours the states that scatter least, and the bands change within kT of the Fermi level. The rise with temperature and the value at 77 K are by Ziman's formula, which at 77 K lay 10 to 80% above the full Boltzmann equation in our tests.", "The wire is a square one along c, the best of three directions at right angles, whose walls scatter every electron diffusely. Wires in other directions may differ: in our two tests on cubic metals, they gave up to 7% more in NiAl, and about twice as much in ReO₃.", "The mean free path isn't scaled to the converged plasma energy, and its convergence with the mesh for the Fermi surface wasn't checked. With an eighth of the points on the mesh for the Fermi surface, the resistivity comes out 2% lower, and the wire's differs by 1%. The full mesh's density of states is within 3% of the converged one. The phonons' own mesh wasn't refined. At q = (0, 0, 0.5) and q = (0.5, 0, 0.5) in the reciprocal axes of the cell that is given, where a distortion would double the primitive cell, the phonons are merely interpolated, so an instability there could be missed."]}, "run_times": {"this_property": ["r²SCAN single point, 2 runs (9 atoms): 6 s (96 k-points) and 15 s (832 k-points) on 4 vCPUs (AMD EPYC).", "r²SCAN relaxation (9 atoms, 360 k-points, 3 steps): 14 s on 4 vCPUs (AMD EPYC).", "r²SCAN DFPT electron–phonon coupling with its ground state, Boltzmann resistivity and Eliashberg equations (9 atoms, 324 k-points, 12-point q-mesh, 6,144-point fine k- and q-mesh): 17 min on 16 vCPUs (AMD EPYC).", "Together these used 4.5 vCPU-hours."]}}